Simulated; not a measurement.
{"formula": "CaCo2ZnGe2", "space_group": "P-3m1", "property": "orbital make-up of the electronic states", "method": {"name": "r²SCAN, with Löwdin's projections of the states", "program": "our DFT code", "known_error": "In our tests on 61 crystals, our DFT code and VASP agreed within 0.05 eV on a centre and 1 point on a share nine times in ten, but another choice of orbitals often changes a share by 10 to 60% of itself, and typically moves a centre by 0.1 eV, or by 0.3 for an early metal's d and 0.7 for a metal's p."}, "notes": ["Our DFT code projects the states on free atoms' orbitals, made orthogonal by Löwdin's method, and our own script averages over energy, so counts and shares are approximate.", "A shell's centre is the mean energy of the middle 80% of its filled states, over all its element's atoms, and its marks are the means around their 10% and 90% points. Its count includes its share of the bonds, so a formally empty shell has one too.", "In our tests against measurement (in arXiv:1505.05245 and arXiv:2007.11150), r²SCAN put the d states of Zn and Cd 1.6 to 3.2 eV too high.", "Energies are from the Fermi level, and states are counted down to −12 eV, or −17 for Zn 3d, Ge 4s and Ge 4p. A shell may have gaps between its marks, so its centre is a mean and needn't be a level. Weight in a distant band can pull a mark far out, and the centre too.", "Densities of states are of both spins, and are converged to about 5%, except beside narrow peaks and in dips. Those at the Fermi level are averaged over about 0.1 eV, so beside a steep edge they take in its tail.", "The rest of the states lies in shells that aren't named, such as most elements' outer s, or in no orbital, as between the atoms. Most metals' empty p shells aren't projected on, so their neighbours' counts and shares take in part of that weight.", "The empty d shell of Ca is projected on for the shares, and not for the counts.", "The d shell of Ca is wide enough to take in part of the neighbours' states, so its weight at the Fermi level can be too high.", "The remaining notes are on the crystal's structure and ground state.", "r²SCAN puts the magnetic metals Cr, Fe and Co too low in energy beside many of their compounds, so one that has been made can seem unstable, most of all where that element is among its competing phases.", "r²SCAN can give a metal moments that are too large, or that the real one lacks, and can choose the wrong order."], "values": {"filled_shells": {"Co 3d": {"electrons_per_atom": 8.1, "centre_eV": -1.8, "lower_mark_eV": -3.7, "upper_mark_eV": -0.6}, "Zn 3d": {"electrons_per_atom": 9.9, "centre_eV": -7.69, "lower_mark_eV": -8.0, "upper_mark_eV": -7.1}, "Ge 4s": {"electrons_per_atom": 1.6, "centre_eV": -9.07, "lower_mark_eV": -10.9, "upper_mark_eV": -4.6}, "Ge 4p": {"electrons_per_atom": 3.5, "centre_eV": -3.33, "lower_mark_eV": -6.2, "upper_mark_eV": -1.1}}, "states_at_the_fermi_level_per_eV_per_atom": 0.36, "mean_states_per_eV_per_atom_in_ranges_from_the_fermi_level": {"−1.5 to 0 eV": 0.98, "−0.3 to 0 eV": 0.42, "0 to 0.3 eV": 0.48, "0 to 1.5 eV": 0.49}, "shares_at_the_fermi_level_percent": {"Co 3d": 56, "Ge 4p": 24, "Ca 3d": 10, "Ge 4s": 2, "Zn 3d": 1, "the rest": 8}, "states_at_the_fermi_level_per_eV_per_atom_of_its_element": {"Ca 3d": 0.21, "Co 3d": 0.61, "Zn 3d": 0.017, "Ge 4s": 0.019, "Ge 4p": 0.26}}, "structure": {"cell": {"a": 4.02, "c": 6.908}, "sites": [["Ca", "1a", 0, 0, 0], ["Co", "2d", "1/3", "2/3", 0.369], ["Zn", "1b", 0, 0, 0.5], ["Ge", "2d", "1/3", "2/3", 0.7157]], "relaxed_in": "r²SCAN", "starting_structure": "a calculated one from the Alexandria database"}, "ground_state": {"method": "r²SCAN", "program": "our DFT code", "energy_above_hull_meV_per_atom": 49, "magnetic_order": "ferromagnetic"}, "notes_on_the_results": {"notes": ["Within 1.5 eV of the Fermi level the density of states, per eV and atom and averaged over about 0.1 eV, is highest (1.98) at −1.15 eV. It stays above half of that from −1.78 to −0.93 eV, which reaches beyond those 1.5 eV. Within 1.5 eV of the Fermi level it is lowest (0.36) at the Fermi level."]}, "run_times": {"this_property": ["Our DFT code, r²SCAN single point with density of states, 2 runs (6 atoms, 500 k-points, 3,610-point k-mesh for the density of states, spin-polarised): 47 to 52 s each on 16 vCPUs (Intel Xeon).", "Of these, the runs added for the analysis of the shells (methods run: r²SCAN) used 14 vCPU-minutes.", "Of these, the runs added for the analysis of the Fermi level (methods run: r²SCAN) used 13 vCPU-minutes.", "A calculation may also rest on runs that weren't added for it."]}}